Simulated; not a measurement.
{"formula": "PbNpBO6", "space_group": "C2", "property": "refractive index and optical absorption", "method": {"name": "r²SCAN by independent particles, moved to HSE06's gap, without excitons, local fields, phonons or spin–orbit coupling", "program": "dft", "known_error": "In our tests on 54 crystals with direct gaps over 1.2 eV, it missed the refractive index measured below the gap by 3% on average, while Abbe numbers were about a quarter too high, and absorption near the edge was often only half the measured."}, "notes": ["The onsets share the error of HSE06's gap. In our three tests on gaps that end in an empty f level, HSE06 without spin–orbit coupling lay 0 to 1.1 eV above the measured optical gap.", "Coordinates of k are in the reciprocal axes of the conventional cell.", "The remaining notes are on the crystal's structure and ground state.", "Where empty 5f levels set the gap, that in r²SCAN can be far narrower than a hybrid functional's, and we haven't tested it against measurement.", "With spin–orbit coupling a gap in r²SCAN is usually too narrow, so it needn't be nearer the real one than the gap without."], "caution": "Some of these results are doubtful; see the notes after them.", "structure": {"cell": {"a": 4.588, "b": 10.101, "c": 5.264, "beta": 96.22}, "sites": [["Pb", "2a", 0, 0, 0], ["Np", "2b", 0, 0.7274, 0.5], ["B", "2b", 0, 0.4552, 0.5], ["O", "4c", 0.1524, 0.5477, 0.3358], ["O", "4c", 0.2226, 0.3754, 0.6513], ["O", "4c", 0.2358, 0.7393, 0.7951]], "relaxed_in": "r²SCAN", "starting_structure": "a calculated one from the Alexandria database"}, "values": {"refractive_index_at_long_wavelengths": 2.3, "electronic_permittivity": 5.28, "refractive_index_at_589_nm": 2.57, "refractive_index_at_589_nm_by_polarisation": {"perpendicular to the bc plane": 2.37, "along c": 2.48, "along b": 2.85}, "birefringence_at_long_wavelengths": 0.28, "birefringence_at_589_nm": 0.484, "abbe_number": null, "onset_of_direct_absorption_at_1_per_μm_eV": 2.19, "onset_above_band_gap_eV": 0.2, "onset_of_direct_absorption_at_10_per_μm_eV": 2.83, "direct_absorption_at_589_nm_per_μm": 0.42, "efficiency_of_an_ideal_solar_cell_0.5_μm_thick_by_direct_absorption_percent": 17.3}, "ground_state": {"method": "r²SCAN", "program": "dft", "energy_above_hull_meV_per_atom": 126, "magnetic_order": "none"}, "notes_on_the_results": {"notes": ["Every transition is moved up by 1.20 eV, which makes the least direct gap 2.07 eV, as in HSE06. The band gap in HSE06 is 1.99 eV, and without phonons nothing is absorbed between the two.", "The transition across r²SCAN's least direct gap, at the zone-boundary point k = (0, 0, 0.5), is weak: its Kane energy 2|p|²/m is 0.01 eV, as a mean over polarisations. No transition at that point up to 3.0 eV higher has a mean Kane energy of 1 eV.", "Some polarisation reaches 1 per μm at 2.12 eV, and at 2.37 eV all of them do, a spread of 0.25 eV. The first polarisation lies along b and the last at 28° from a, 90° apart.", "Up to 9 eV, the mean ε₂, smoothed by 0.1 eV, has 6 peaks, of which the lowest in energy and the most prominent are 4.3 at 3.2 eV, 3.3 at 4.5 eV, 2.9 at 5.9 eV and 4.7 at 7.6 eV.", "Light of 589 nm lies above the direct gap, so the index there is the real part of a complex one, which we haven't tested and which can change fast with the wavelength. The mean index rises by 0.2655 from 656 to 486 nm, for an Abbe number of 5.9, which doesn't count, since the crystal absorbs at or near those wavelengths.", "Sunlight (AM1.5G) offers 14.7 mA/cm² above the band gap of 1.99 eV, of which a film 500 nm thick on a mirror, with no reflection at its front, absorbs 11.1 by direct transitions. With only the radiative loss of a perfect absorber with that gap, a film's efficiency would be 17.3%. That is as uncertain as the absorption near the edge.", "The shift exceeds the gap that it corrects, so the strength of the absorption near the edge is uncertain. Local fields, which are strong in a molecule or a molecular ion, would lower the index most along its bonds, and can halve the birefringence. With an empty 5f shell, the real absorption can begin far under HSE06's gap. UO₃'s begins about 1 eV under it (Wei et al., Chem. Sci. 16, 6744, 2025), and uranyl salts absorb from 2.5 eV (Skrodzki et al., Sci. Rep. 8, 11629, 2018), though our HSE06 gives UO₂F₂ a gap of 5.0 eV. If p, d or f levels of Pb and Np form a band edge, spin–orbit coupling mixes them, which can brighten a weak or forbidden transition, though not one that parity forbids, and can shrink the spread between polarisations. r²SCAN misplaces the f levels of Np, so the transitions from or to them are unreliable.", "Spin–orbit coupling, which is left out, narrows the least direct gap by 0.23 eV, and may move the onsets by as much. The absorption at 589 nm could then be much stronger."]}, "run_times": {"this_property": ["HSE06 single point with band energies (9 atoms, 135 k-points, bands at 7 k-points): 2.7 min on 16 vCPUs (Intel Xeon).", "r²SCAN single point with independent-particle optics, 2 runs (9 atoms, 288 k-points): 55 s (1 k-point for the optics, 25 empty bands) and 7.8 min (39 empty bands, k·p interpolation between the k-points) on 4 vCPUs (Intel Xeon).", "Together these used 78 vCPU-minutes."]}}